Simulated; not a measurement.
{"formula": "Hf2ZrNi2Pd2Sb4", "space_group": "Pm", "property": "plasma frequency and Fermi velocity", "method": {"name": "r²SCAN", "program": "The DFT code and BoltzTraP2 26.3.1", "known_error": "In our tests on 28 metals, its plasma frequencies missed the measured ones by 13% in the median and were mostly too high, most of all in the magnets Fe and FeSn, at 1.7 and 2.6 times the measured."}, "notes": ["BoltzTraP2 interpolated the bands from 684 irreducible k-points. The sums over the Fermi surface are at 300 K, without spin–orbit coupling. The plasma frequency is Drude's, unscreened. All electrons are taken to have one mean free path λ, which isn't calculated. Correlations that make electrons heavier are left out."], "caution": "Some of these results are doubtful; see the notes after them.", "structure": {"cell": {"a": 6.9, "b": 4.128, "c": 7.653, "beta": 90.14}, "sites": [["Hf", "1a", 0, 0, 0], ["Hf", "1b", 0.4585, 0.5, 0.5005], ["Zr", "1a", 0.526, 0, 0.085], ["Ni", "1a", 0.596, 0, 0.7322], ["Ni", "1b", 0.3832, 0.5, 0.8486], ["Pd", "1a", 0.1381, 0, 0.3623], ["Pd", "1b", 0.8316, 0.5, 0.2207], ["Sb", "1a", 0.2232, 0, 0.6961], ["Sb", "1a", 0.7455, 0, 0.4274], ["Sb", "1b", 0.2426, 0.5, 0.1631], ["Sb", "1b", 0.752, 0.5, 0.8639]], "relaxed_in": "r²SCAN", "starting_structure": "a calculated one from the Open Quantum Materials Database"}, "values": {"plasma_frequency_eV": 1.31, "rms_fermi_velocity_1e5_m_per_s": 2.29, "resistivity_times_mean_free_path_1e-16_ohm_m2": 73.3, "lowest_plasma_frequency_eV": 0.81, "highest_plasma_frequency_eV": 1.72, "resistivity_times_mean_free_path_along_best_axis_1e-16_ohm_m2": 51.2, "resistivity_times_mean_free_path_along_worst_axis_1e-16_ohm_m2": 140}, "ground_state": {"method": "r²SCAN", "program": "dft", "energy_above_hull_meV_per_atom": 130, "magnetic_order": "none"}, "notes_on_the_results": {"notes": ["The plasma frequency is 1.72 eV along b, 1.25 at 10° from c and 0.81 at 10° from the normal to the bc plane, with a root mean square of 1.31. On their own k-mesh, these sums have 0.25 states per eV and atom at the Fermi level.", "The resistivity times λ is 51.2 × 10⁻¹⁶ Ω m² along b, 70.0 at 12° from c and 140 at 12° from the normal to the bc plane, with a harmonic mean of 73.3.", "In this method it has few carriers, whose number rests on a slight overlap of the bands, so these figures are only rough."]}, "run_times": {"this_property": ["r²SCAN single point with band energies, 5 runs (11 atoms, 210 k-points): from 22 s (bands at 95 k-points) to 62 s (bands at 684 k-points) on 16 vCPUs (AMD EPYC), summing to 3.9 min.", "BoltzTraP2, band interpolation and Boltzmann transport, 3 runs (11 atoms): from 2 s (3 bands, 95 irreducible k-points) to 4 s (4 bands, 684 irreducible k-points) on 4 vCPUs (Intel Xeon), summing to 8 s.", "Together these used 63 vCPU-minutes."]}}